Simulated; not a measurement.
{"guest": "Br", "face": "Rh(111)", "about": "Br in place of Rh, from the face inwards. That bears on whether it gathers at the face of a growing film of Rh, or is buried in it. The face was cut from the crystal with a = 3.81 Å. In r²SCAN+rVV10 a thinner clean slab has a lower magnetic state, which isn't used.", "method": "Plane-wave PAW DFT in VASP 6.6.1, with its usual datasets at 450 eV. rev-vdW-DF2 made the structures, from the proposals of the learned potential PET-MAD. RPBE, BEEF-vdW and r²SCAN+rVV10 are single points on those, with all lengths scaled to each one's own lattice. The face is an ideal one, in a small cell with no other defect, and energies are electronic unless they say otherwise. The slab is Rh54, 10.9 Å thick with its lowest 18 atoms held, in a cell of 0.56 nm² by 24.5 Å. Its k-mesh is 3×3 for structures and 4×4 shifted for energies, which are extrapolated from a Gaussian smearing of 0.2 eV, and have a dipole correction. The slab's runs have no spin, and each state was tested for a magnet from one start in rev-vdW-DF2. Against rev-vdW-DF2's, lengths are +1.2% in RPBE, +1.2% in BEEF-vdW, -0.3% in r²SCAN+rVV10. The guest is counted from HBr less ½ H2, in the gas, and the atom that it replaces from solid Rh.", "search": "One Rh atom was replaced in each of 3 of its planes. At each site, PET-MAD relaxed 32 starts up to 1.5 Å off the site, and DFT the lowest one or two that stayed within 2.4 Å of it and left the other atoms on theirs. Any structure in which whole planes of the film had slid was set aside, even if lower, since these values are for the unfaulted film. The guest may be lower between the atoms, on top of the face, or where a neighbour has filled the site, none of which is sought here, and nor is any barrier.", "known_errors": ["Our check against measurements, mostly quoted ones, had only lone atoms in pure metals, with no halogen and only two on a lattice site. It added the interstitials' zero-point energies. For the deepest H's energy against the enthalpy of solution in the bulk, in 14 cases (H), rev-vdW-DF2 was off by a mean 0.11 eV (24% of their mean size), and by 21% in the changes between them, which met our mark. The first figure is 42% in RPBE, 52% in BEEF-vdW and 23% in r²SCAN+rVV10. For the face's state against the deepest, beside the enthalpy of segregation, in 15 cases (C, S, Si and H), rev-vdW-DF2 was off by a mean 0.29 eV (23% of their mean size), and by 56% in the changes between them, which missed our mark. The first figure is 25% in RPBE, 25% in BEEF-vdW and 30% in r²SCAN+rVV10. Those on a lattice site were off by 0.70 eV (50%) and 0.75 eV (79%), against measurements that we had marked beforehand as weak.", "In random samples, the differences between a case's states and tops moved by a mean 0.01 eV (1% of their mean size) and at most 0.10 eV, in 174 cases, with two more k-points each way in rev-vdW-DF2. Lone atoms' formation energies then moved by a mean 0.01 eV (1% of their mean size) and at most 0.14 eV, in 171 cases. The Bader charges' grid wasn't tested.", "Our DFT code, a second code with its own datasets, differed on the energies between states and tops by a mean 0.02 eV (1% of their mean size) and at most 0.14 eV, in 122 cases, and in r²SCAN+rVV10 by a mean 0.02 eV (1% of their mean size) and at most 0.15 eV, in 122 cases. It didn't repeat the formation energies.", "On lattice sites, a larger slab moved those differences in rev-vdW-DF2 by a mean 0.11 eV (13% of their mean size) and at most 0.53 eV, in 18 cases, and the formation energies by a mean 0.09 eV (5% of their mean size) and at most 0.59 eV, in 20 cases.", "Between the atoms, a larger slab moved those differences in rev-vdW-DF2 by a mean 0.08 eV (4% of their mean size) and at most 0.37 eV, in 9 cases, and the formation energies by a mean 0.05 eV (4% of their mean size) and at most 0.20 eV, in 9 cases.", "With three times the starts, on the same potential, 1 of 119 states and 1 of 15 tops were new or over 0.05 eV lower."], "sites": [{"site_under_the_outermost_atoms_Å": 0.0, "the_guest_lies": "beside or over the vacancy, rather than in it", "formation_energy_eV": {"rev-vdW-DF2": -0.37, "RPBE": 0.07, "BEEF-vdW": -0.29, "r²SCAN+rVV10": -0.43, "range": "0.50 eV, 172% of their mean size", "signs": "differ"}, "energy_over_that_at_4.3_Å_eV": {"rev-vdW-DF2": -3.47, "RPBE": -3.61, "BEEF-vdW": -3.5, "r²SCAN+rVV10": -3.87, "range": "0.40 eV, 11% of their mean size", "signs": "agree"}, "in_rev-vdW-DF2": {"move_off_the_site_Å": 2.03, "height_over_the_clean_face's_outermost_atoms_Å": 1.69, "nearest_neighbours_Å": {"Rh": [2.49, 2.49]}, "bader_charge_e": -0.25, "largest_move_of_a_film_atom_Å": 0.05, "it_and_its_neighbours_Å": "Br 0.00 0.00 1.69; Rh 1.39 -1.22 0.02; Rh -1.39 -1.22 0.02"}}, {"site_under_the_outermost_atoms_Å": 2.2, "the_guest_lies": "in the site", "formation_energy_eV": {"rev-vdW-DF2": 2.96, "RPBE": 3.52, "BEEF-vdW": 3.08, "r²SCAN+rVV10": 3.26, "range": "0.56 eV, 17% of their mean size", "signs": "agree"}, "energy_over_that_at_4.3_Å_eV": {"rev-vdW-DF2": -0.14, "RPBE": -0.16, "BEEF-vdW": -0.13, "r²SCAN+rVV10": -0.18, "range": "0.05 eV, 33% of their mean size", "signs": "agree"}, "in_rev-vdW-DF2": {"move_off_the_site_Å": 0.46, "height_over_the_clean_face's_outermost_atoms_Å": -1.73, "nearest_neighbours_Å": {"Rh": [2.44, 2.53, 2.54, 2.59, 2.6, 2.75, 2.76, 2.89, 2.9]}, "bader_charge_e": 0.0, "largest_move_of_a_film_atom_Å": 0.24, "it_and_its_neighbours_Å": "Br 0.00 0.00 -1.73; Rh -1.29 -0.74 0.21; Rh 1.58 -0.72 0.11; Rh 0.16 1.73 0.11; Rh -1.20 -2.26 -2.16; Rh -2.56 0.11 -2.16; Rh 1.52 -2.25 -2.16; Rh -1.20 2.45 -2.16; Rh 2.86 0.10 -2.16; Rh 1.51 2.44 -2.16"}}, {"site_under_the_outermost_atoms_Å": 4.3, "the_guest_lies": "in the site", "formation_energy_eV": {"rev-vdW-DF2": 3.1, "RPBE": 3.67, "BEEF-vdW": 3.22, "r²SCAN+rVV10": 3.44, "range": "0.57 eV, 17% of their mean size", "signs": "agree"}, "in_rev-vdW-DF2": {"move_off_the_site_Å": 0.06, "height_over_the_clean_face's_outermost_atoms_Å": -4.28, "nearest_neighbours_Å": {"Rh": [2.73, 2.73, 2.73, 2.73, 2.73, 2.73, 2.73, 2.73, 2.74, 2.8, 2.8, 2.8]}, "bader_charge_e": -0.09, "largest_move_of_a_film_atom_Å": 0.11, "it_and_its_neighbours_Å": "Br 0.00 0.00 -4.28; Rh 1.37 -2.36 -4.32; Rh -1.37 -2.36 -4.32; Rh 2.73 0.00 -4.32; Rh -2.73 0.00 -4.32; Rh 1.36 2.37 -4.32; Rh -1.36 2.37 -4.32; Rh 1.37 -0.79 -2.05; Rh -1.37 -0.79 -2.05; Rh 0.00 1.58 -2.05; Rh 0.00 -1.58 -6.58; Rh 1.37 0.79 -6.58; Rh -1.37 0.79 -6.58"}}], "doubts": ["Some of these results are doubtful; see the notes after them."], "notes_on_the_results": {"doubts": ["The state at 0.0 Å isn't the lowest that was found. A structure with the guest over 2.4 Å from the site lies 0.03 eV lower, in rev-vdW-DF2 on the structures' mesh, and such structures weren't sought for themselves."]}, "run_times": ["a search with the learned potential PET-MAD, 4 runs (54 atoms): 54 to 67 s each on 16 vCPUs (AMD EPYC).", "rev-vdW-DF2 single point on a slab in our DFT code, 4 runs (54 atoms): 91 to 131 s each on 16 vCPUs (Intel Xeon).", "r²SCAN+rVV10 single point on a slab in our DFT code, 4 runs (54 atoms): 208 to 474 s each on 16 vCPUs (Intel Xeon)."]}